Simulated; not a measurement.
{"material": "PdIn on Si(111)", "family": "metallic compounds on silicon and germanium", "design": {"semiconductor": "Si", "face": "(111)", "contact": "PdIn"}, "name": "PdIn on Si(111)", "semiconductor": "Si", "semiconductor_face": "(111)", "contact": "PdIn", "contact_structure": "CsCl type", "contact_space_group": "Pm-3m", "spin": "none, so any magnetic order is left out", "terminating_element": null, "segregated_element": null, "method": "Periodic cells of alternating semiconductor and contact, each with two interfaces and its own orientation of the contact, which takes the strain. The learned potential PET-MAD chose each cell's endings and arrangement. Our DFT code then relaxed all but the semiconductor's middle in r²SCAN (PAW, 480 eV). A barrier joins r²SCAN's Fermi level to the bulk's HSE06 band edges through the electrostatic potential in that middle, with spin–orbit coupling in the valence edge. It and the interface energy are means of the cell's two interfaces. The interface energy is against the bulk semiconductor and the strained contact, whose strain energy is the learned potential's, at the chemical potentials given, which are in the middle of any range that is left free, and against the pure element for any added atoms. That with no reservoir has each cell at the potentials that favour it least, of those that the two crystals allow. A relaxation has settled once its forces are under 0.12 eV/Å and the next step promises under 0.03 eV, or once they are under 0.35 eV/Å and two steps have gained under 0.03 eV.", "check_against_measurements": {"summary": "This method failed its comparison with measurements on such contacts. Against published barriers of 12 compound contacts on Si and Ge, half of them sputtered nitrides and most with one reading, it was 0.30 eV off (root mean square). The difference between two contacts was 0.36 eV off, which is worse than the 0.26 eV of predicting none, and had the right sign in only 7 of 18 pairs that differ by 0.2 eV or more. Three of the nitrides, including the worst miss, had an amorphous layer at the interface, which the calculation lacks, but it fails without them too. SiGe and interface energies are unchecked. So these values are this method's, and aren't known to be a real contact's.", "properties": {}}, "notes": ["every interface is clean and at 0 K; the search lets the outer 3 to 4 Å of each crystal mix, which for a reactive metal can take up most or all of the contact, as that may be only 11 Å thick", "the search is short and can miss the lowest arrangement, and the barriers have no image lowering or band bending", "the k-mesh is shifted to leave out the zone's centre, so states at a band's very edge aren't sampled; a negative barrier means that the Fermi level lies in the band, and its size is rough", "VASP supplied the band edges' small steps from the k-mesh to the true extrema, and the spin–orbit shift"], "electron_barrier_eV": 0.68, "hole_barrier_eV": 0.44, "hse06_band_gap_eV": 1.12, "interface_energy_J_per_m2": 0.39, "interface_energy_with_no_reservoir_J_per_m2": 0.84, "values_are": "means over the cells", "cells_without_a_result": 0, "barrier_standard_error_eV": 0.07, "barrier_standard_error_is": "from the 0.14 eV by which such a contact's cells usually scatter", "chemical_potentials_against_the_elements_eV": {"Si": 0.0, "Pd": -0.57, "In": -0.57}, "cells": [{"contact_face": "(100)", "contact_strains_percent": [2.0, -1.9], "area_angstrom2": 64.1, "formula": "In24Pd33Si70", "electron_barrier_eV": 0.53, "hole_barrier_eV": 0.59, "interface_energy_J_per_m2": 0.34, "rough_electron_barriers_at_the_semiconductors_upper_and_lower_faces_from_the_field_in_its_middle_eV": [0.58, 0.48], "depth_of_the_deepest_atom_whose_bonding_differs_from_the_bulks_angstrom": 4.0, "k_mesh": [4, 4, 1], "largest_force_eV_per_angstrom": 0.075, "relaxation_settled": true, "thickest_mixed_layer_angstrom": 0.9, "contact_atoms": 57, "contact_atoms_over_3.6_angstrom_from_the_semiconductors": 32, "structure_from_the_learned_potential": {"lattice_angstrom": [[0.0, 6.662, 0.0], [-9.616, -3.331, 0.0], [3.755, -0.72, 37.357]], "species": ["Pd", "Pd", "Pd", "Pd", "Pd", "Pd", "In", "In", "In", "In", "In", "In", "Pd", "Pd", "Pd", "Pd", "Pd", "Pd", "Pd", "Si", "Si", "Si", "Si", "Si", "Pd", "Si", "Si", "Si", "Si", "Si", "Si", "Si", "Si", "Si", "Si", "Si", "Si", "Si", "Si", "Si", "Si", "Si", "Si", "Si", "Si", "Si", "Si", "Si", "Si", "Si", "Si", "Si", "Si", "Si", "Si", "Si", "Si", "Si", "Si", "Si", "Si", "Si", "Si", "Si", "Si", "Si", "Si", "Si", "Si", "Si", "Si", "Si", "Si", "Si", "Si", "Si", "Si", "Si", "Si", "Si", "Si", "Si", "Si", "Si", "Si", "Si", "Si", "Si", "Si", "Si", "Pd", "Pd", "Pd", "Pd", "Pd", "Pd", "Pd", "In", "In", "In", "In", "In", "In", "Pd", "Pd", "Pd", "Pd", "Pd", "Pd", "In", "In", "In", "In", "In", "In", "Pd", "Pd", "Pd", "Pd", "Pd", "Pd", "In", "In", "In", "In", "In", "In"], "cartesian_positions_angstrom": [[-5.317, 2.055, -15.524], [-2.183, 2.026, -15.516], [-8.609, 2.022, -15.524], [-8.583, -1.232, -15.55], [-5.382, -1.179, -15.331], [-2.196, 5.49, -15.269], [-7.086, 0.412, -13.846], [-6.922, 3.657, -13.895], [-0.457, 0.408, -13.836], [-3.809, 3.769, -13.78], [-0.629, 3.666, -13.862], [-3.748, 0.562, -13.688], [-2.217, 5.322, -12.038], [-5.588, -0.578, -11.803], [-8.243, -2.022, -11.723], [-7.379, 1.987, -11.585], [-1.542, 1.292, -11.511], [-4.3, 2.337, -11.471], [-0.028, 3.76, -11.265], [-0.013, 6.168, -10.79], [-6.172, 3.805, -10.734], [-3.544, 0.236, -10.662], [-2.24, 3.339, -10.573], [-7.479, -0.112, -10.488], [-4.135, 4.692, -9.889], [-9.604, 3.267, -8.381], [-5.804, 3.38, -8.323], [-3.806, 0.034, -8.266], [-1.904, 3.304, -8.224], [-7.641, -0.026, -8.177], [-5.73, 1.149, -7.485], [-9.588, 1.101, -7.466], [-1.858, 1.07, -7.477], [-7.724, -2.255, -7.464], [-3.832, 4.437, -7.43], [-7.693, -2.221, -5.104], [-3.846, 4.442, -5.104], [-5.77, 1.11, -5.104], [0.0, 4.442, -5.104], [-1.923, 1.11, -5.104], [-5.77, -1.11, -4.318], [-1.923, 5.552, -4.318], [-3.846, 2.221, -4.318], [-7.693, 2.221, -4.318], [0.0, 2.221, -4.318], [-5.77, -1.11, -1.963], [-1.923, 5.552, -1.963], [-3.846, 2.221, -1.963], [-7.693, 2.221, -1.963], [0.0, 2.221, -1.963], [-3.846, 0.0, -1.178], [0.0, 6.662, -1.178], [-1.923, 3.331, -1.178], [-5.77, 3.331, -1.178], [-7.693, 0.0, -1.178], [-3.846, 0.0, 1.178], [0.0, 6.662, 1.178], [-1.923, 3.331, 1.178], [-5.77, 3.331, 1.178], [-7.693, 0.0, 1.178], [-1.923, 1.11, 1.963], [-7.693, -2.221, 1.963], [0.0, 4.442, 1.963], [-3.846, 4.442, 1.963], [-5.77, 1.11, 1.963], [-1.923, 1.11, 4.318], [-7.693, -2.221, 4.318], [0.0, 4.442, 4.318], [-3.846, 4.442, 4.318], [-5.77, 1.11, 4.318], [0.0, 2.221, 5.104], [-5.77, -1.11, 5.104], [-7.693, 2.221, 5.104], [-1.923, 5.552, 5.104], [-3.846, 2.221, 5.104], [-1.892, 5.568, 7.457], [-7.737, 2.23, 7.457], [-3.874, 2.196, 7.457], [-5.752, -1.132, 7.457], [-9.615, -1.098, 7.496], [-1.973, 3.347, 8.229], [-5.814, 3.301, 8.225], [-3.817, -0.032, 8.238], [-7.647, 0.016, 8.254], [-9.621, -3.293, 8.34], [-2.362, 3.405, 10.544], [-6.099, 3.168, 10.552], [-3.552, -0.179, 10.574], [-7.207, 0.089, 10.571], [-9.62, -2.855, 10.719], [-9.604, -0.347, 10.939], [-4.295, 4.391, 11.566], [-8.1, 2.056, 11.596], [-1.527, 5.379, 11.594], [-5.29, 1.142, 11.606], [-2.155, 1.39, 11.752], [-7.458, -1.94, 11.755], [-9.642, -0.195, 13.563], [-6.376, -0.313, 13.705], [-3.273, 3.003, 13.717], [-3.253, -0.343, 13.691], [-6.389, 2.999, 13.708], [-9.63, 3.02, 13.702], [-8.073, -1.907, 15.141], [-1.576, 1.414, 15.151], [-4.871, 1.322, 15.387], [-1.618, 4.657, 15.367], [-8.035, 1.325, 15.358], [-4.757, 4.683, 15.386], [-9.63, -0.354, 16.944], [-3.207, 2.97, 16.987], [-6.456, 3.059, 16.958], [-9.641, 3.076, 16.93], [-3.18, -0.274, 16.982], [-6.449, -0.364, 16.98], [-1.59, 4.667, 18.544], [-4.808, 4.674, 18.602], [-8.072, -1.988, 18.671], [-1.557, 1.388, 18.689], [-4.852, 1.338, 18.599], [-8.055, 1.368, 18.5], [-9.613, -0.235, 20.299], [-3.202, 3.033, 20.247], [-6.443, 2.983, 20.23], [-9.626, 2.956, 20.257], [-3.197, -0.32, 20.213], [-6.479, -0.294, 20.227]]}, "structure_relaxed_in_r2scan": {"lattice_angstrom": [[0.0, 6.662, 0.0], [-9.616, -3.331, 0.0], [3.749, -0.683, 37.239]], "species": ["Pd", "Pd", "Pd", "Pd", "Pd", "Pd", "In", "In", "In", "In", "In", "In", "Pd", "Pd", "Pd", "Pd", "Pd", "Pd", "Pd", "Si", "Si", "Si", "Si", "Si", "Pd", "Si", "Si", "Si", "Si", "Si", "Si", "Si", "Si", "Si", "Si", "Si", "Si", "Si", "Si", "Si", "Si", "Si", "Si", "Si", "Si", "Si", "Si", "Si", "Si", "Si", "Si", "Si", "Si", "Si", "Si", "Si", "Si", "Si", "Si", "Si", "Si", "Si", "Si", "Si", "Si", "Si", "Si", "Si", "Si", "Si", "Si", "Si", "Si", "Si", "Si", "Si", "Si", "Si", "Si", "Si", "Si", "Si", "Si", "Si", "Si", "Si", "Si", "Si", "Si", "Si", "Pd", "Pd", "Pd", "Pd", "Pd", "Pd", "Pd", "In", "In", "In", "In", "In", "In", "Pd", "Pd", "Pd", "Pd", "Pd", "Pd", "In", "In", "In", "In", "In", "In", "Pd", "Pd", "Pd", "Pd", "Pd", "Pd", "In", "In", "In", "In", "In", "In"], "cartesian_positions_angstrom": [[-5.294, 2.034, -15.471], [-2.212, 2.024, -15.488], [-8.572, 2.014, -15.482], [-8.621, -1.257, -15.497], [-5.338, -1.173, -15.22], [-2.141, 5.435, -15.263], [-7.08, 0.41, -13.83], [-6.902, 3.662, -13.878], [-0.46, 0.383, -13.828], [-3.777, 3.727, -13.784], [-0.619, 3.633, -13.826], [-3.724, 0.54, -13.667], [-2.258, 5.308, -12.062], [-5.585, -0.682, -11.865], [-8.267, -1.993, -11.765], [-7.345, 1.989, -11.572], [-1.597, 1.28, -11.513], [-4.307, 2.337, -11.436], [-0.024, 3.805, -11.239], [-0.006, 6.203, -10.781], [-6.216, 3.823, -10.698], [-3.598, 0.223, -10.673], [-2.235, 3.348, -10.582], [-7.447, -0.12, -10.507], [-4.158, 4.685, -9.852], [-9.613, 3.29, -8.388], [-5.817, 3.384, -8.296], [-3.813, 0.05, -8.264], [-1.907, 3.324, -8.227], [-7.644, -0.013, -8.191], [-5.736, 1.15, -7.487], [-9.592, 1.119, -7.477], [-1.869, 1.086, -7.484], [-7.734, -2.238, -7.466], [-3.828, 4.446, -7.421], [-7.693, -2.221, -5.104], [-3.846, 4.442, -5.104], [-5.77, 1.11, -5.104], [0.0, 4.442, -5.104], [-1.923, 1.11, -5.104], [-5.77, -1.11, -4.318], [-1.923, 5.552, -4.318], [-3.846, 2.221, -4.318], [-7.693, 2.221, -4.318], [0.0, 2.221, -4.318], [-5.77, -1.11, -1.963], [-1.923, 5.552, -1.963], [-3.846, 2.221, -1.963], [-7.693, 2.221, -1.963], [0.0, 2.221, -1.963], [-3.846, 0.0, -1.178], [0.0, 6.662, -1.178], [-1.923, 3.331, -1.178], [-5.77, 3.331, -1.178], [-7.693, 0.0, -1.178], [-3.846, 0.0, 1.178], [0.0, 6.662, 1.178], [-1.923, 3.331, 1.178], [-5.77, 3.331, 1.178], [-7.693, 0.0, 1.178], [-1.923, 1.11, 1.963], [-7.693, -2.221, 1.963], [0.0, 4.442, 1.963], [-3.846, 4.442, 1.963], [-5.77, 1.11, 1.963], [-1.923, 1.11, 4.318], [-7.693, -2.221, 4.318], [0.0, 4.442, 4.318], [-3.846, 4.442, 4.318], [-5.77, 1.11, 4.318], [0.0, 2.221, 5.104], [-5.77, -1.11, 5.104], [-7.693, 2.221, 5.104], [-1.923, 5.552, 5.104], [-3.846, 2.221, 5.104], [-1.89, 5.558, 7.461], [-7.732, 2.226, 7.462], [-3.874, 2.191, 7.461], [-5.748, -1.139, 7.464], [-9.615, -1.107, 7.505], [-1.976, 3.335, 8.235], [-5.811, 3.291, 8.237], [-3.809, -0.038, 8.239], [-7.639, 0.008, 8.251], [-9.62, -3.309, 8.341], [-2.353, 3.395, 10.56], [-6.07, 3.144, 10.567], [-3.557, -0.177, 10.57], [-7.236, 0.09, 10.578], [-9.622, -2.888, 10.709], [-9.607, -0.404, 10.976], [-4.29, 4.432, 11.569], [-8.1, 2.035, 11.642], [-1.53, 5.351, 11.629], [-5.298, 1.128, 11.615], [-2.172, 1.365, 11.75], [-7.443, -1.962, 11.735], [-9.64, -0.18, 13.585], [-6.41, -0.326, 13.681], [-3.26, 3.006, 13.691], [-3.251, -0.354, 13.687], [-6.374, 2.996, 13.696], [-9.635, 3.058, 13.716], [-8.058, -1.92, 15.182], [-1.593, 1.43, 15.174], [-4.852, 1.287, 15.316], [-1.616, 4.66, 15.344], [-8.028, 1.344, 15.328], [-4.795, 4.677, 15.319], [-9.624, -0.334, 16.928], [-3.219, 2.974, 16.942], [-6.43, 3.06, 16.923], [-9.637, 3.077, 16.908], [-3.204, -0.277, 16.942], [-6.436, -0.355, 16.953], [-1.603, 4.699, 18.478], [-4.792, 4.664, 18.579], [-8.07, -1.986, 18.61], [-1.587, 1.376, 18.614], [-4.846, 1.353, 18.583], [-8.022, 1.386, 18.484], [-9.632, -0.21, 20.214], [-3.174, 3.063, 20.2], [-6.44, 3.004, 20.174], [-9.634, 2.958, 20.192], [-3.189, -0.32, 20.172], [-6.472, -0.296, 20.156]]}}, {"contact_face": "(100)", "contact_strains_percent": [3.0, 2.0], "area_angstrom2": 89.7, "formula": "In32Pd43Si112", "electron_barrier_eV": 0.7, "hole_barrier_eV": 0.42, "interface_energy_J_per_m2": 0.31, "k_mesh": [4, 2, 1], "largest_force_eV_per_angstrom": 0.065, "relaxation_settled": true, "thickest_mixed_layer_angstrom": 0.0, "contact_atoms": 75, "contact_atoms_over_3.6_angstrom_from_the_semiconductors": 43, "structure_from_the_learned_potential": {"lattice_angstrom": [[0.0, 6.662, 0.0], [-13.463, -3.331, 0.0], [4.374, 0.989, 39.61]], "species": ["Pd", "Pd", "Pd", "Pd", "Pd", "Pd", "Pd", "Pd", "In", "In", "In", "In", "In", "In", "In", "In", "Pd", "Pd", "Pd", "Pd", "Pd", "Pd", "Pd", "Pd", "Pd", "Pd", "Si", "Si", "Si", "Si", "Si", "Si", "Si", "Si", "Si", "Si", "Si", "Si", "Si", "Si", "Si", "Si", "Si", "Si", "Si", "Si", "Si", "Si", "Si", "Si", "Si", "Si", "Si", "Si", "Si", "Si", "Si", "Si", "Si", "Si", "Si", "Si", "Si", "Si", "Si", "Si", "Si", "Si", "Si", "Si", "Si", "Si", "Si", "Si", "Si", "Si", "Si", "Si", "Si", "Si", "Si", "Si", "Si", "Si", "Si", "Si", "Si", "Si", "Si", "Si", "Si", "Si", "Si", "Si", "Si", "Si", "Si", "Si", "Si", "Si", "Si", "Si", "Si", "Si", "Si", "Si", "Si", "Si", "Si", "Si", "Si", "Si", "Si", "Si", "Si", "Si", "Si", "Si", "Si", "Si", "Si", "Si", "Si", "Si", "Si", "Si", "Si", "Si", "Si", "Si", "Si", "Pd", "Si", "Si", "Si", "Si", "Si", "Si", "Si", "Pd", "Pd", "Pd", "Pd", "Pd", "Pd", "Pd", "Pd", "In", "In", "In", "In", "In", "In", "In", "In", "Pd", "Pd", "Pd", "Pd", "Pd", "Pd", "Pd", "Pd", "In", "In", "In", "In", "In", "In", "In", "In", "Pd", "Pd", "Pd", "Pd", "Pd", "Pd", "Pd", "Pd", "In", "In", "In", "In", "In", "In", "In", "In"], "cartesian_positions_angstrom": [[-5.091, 3.995, -18.35], [-8.393, 0.656, -18.314], [-5.01, 0.524, -18.344], [-8.436, 3.864, -18.32], [-11.715, -2.81, -18.245], [-1.707, 0.531, -18.272], [-11.819, 0.699, -18.205], [-1.588, 4.023, -18.246], [-3.386, 2.182, -16.817], [-10.061, -1.147, -16.801], [-13.454, -0.992, -16.741], [-6.682, -1.003, -16.74], [-6.759, 2.322, -16.741], [-3.38, 5.551, -16.636], [-10.062, 2.234, -16.594], [-13.461, 2.318, -16.534], [-4.951, 3.646, -15.073], [-8.491, 0.316, -15.057], [-11.398, 0.288, -14.847], [-2.04, 3.625, -14.868], [-1.409, 0.906, -14.829], [-12.034, -2.434, -14.835], [-7.725, 4.279, -14.634], [-5.724, 0.949, -14.631], [-9.91, 2.693, -13.979], [-3.54, -0.642, -14.019], [-9.862, -1.452, -13.844], [-3.581, 1.881, -13.854], [-13.452, -0.59, -13.837], [-7.569, 2.105, -13.708], [-5.874, -1.23, -13.713], [-1.195, 5.463, -13.611], [-12.26, 2.128, -13.608], [-9.661, -1.121, -11.473], [-3.782, 2.208, -11.479], [-13.454, -1.021, -11.462], [-5.788, -1.151, -11.374], [-7.654, 2.18, -11.37], [-1.883, 5.572, -11.359], [-11.556, 2.24, -11.358], [-3.849, 0.005, -10.641], [-9.593, 3.338, -10.637], [-5.714, 3.287, -10.627], [-7.727, -0.045, -10.625], [-11.536, 0.013, -10.598], [-1.909, 3.344, -10.6], [-13.451, -3.242, -10.588], [-3.84, -0.002, -8.267], [-9.609, 3.33, -8.263], [-5.747, 3.313, -8.263], [-7.702, -0.017, -8.262], [-11.536, 0.008, -8.244], [-1.917, 3.336, -8.246], [-13.455, -3.286, -8.234], [-5.769, 1.096, -7.469], [-7.679, 4.427, -7.469], [-13.459, 1.134, -7.468], [-3.84, 4.443, -7.462], [-9.611, 1.112, -7.462], [-11.52, -2.208, -7.454], [-1.93, 1.12, -7.454], [-7.693, 4.442, -5.104], [-3.846, 4.442, -5.104], [-5.77, 1.11, -5.104], [0.0, 4.442, -5.104], [-1.923, 1.11, -5.104], [-9.616, 1.11, -5.104], [-11.539, -2.221, -5.104], [-5.77, -1.11, -4.318], [-1.923, 5.552, -4.318], [-3.846, 2.221, -4.318], [-11.539, 2.221, -4.318], [0.0, 2.221, -4.318], [-7.693, 2.221, -4.318], [-9.616, -1.11, -4.318], [-5.77, -1.11, -1.963], [-1.923, 5.552, -1.963], [-3.846, 2.221, -1.963], [-11.539, 2.221, -1.963], [0.0, 2.221, -1.963], [-7.693, 2.221, -1.963], [-9.616, -1.11, -1.963], [-3.846, 0.0, -1.178], [0.0, 6.662, -1.178], [-1.923, 3.331, -1.178], [-9.616, 3.331, -1.178], [-11.539, 0.0, -1.178], [-5.77, 3.331, -1.178], [-7.693, 0.0, -1.178], [-3.846, 0.0, 1.178], [0.0, 6.662, 1.178], [-1.923, 3.331, 1.178], [-9.616, 3.331, 1.178], [-11.539, 0.0, 1.178], [-5.77, 3.331, 1.178], [-7.693, 0.0, 1.178], [-1.923, 1.11, 1.963], [-11.539, -2.221, 1.963], [0.0, 4.442, 1.963], [-7.693, 4.442, 1.963], [-9.616, 1.11, 1.963], [-3.846, 4.442, 1.963], [-5.77, 1.11, 1.963], [-1.923, 1.11, 4.318], [-11.539, -2.221, 4.318], [0.0, 4.442, 4.318], [-7.693, 4.442, 4.318], [-9.616, 1.11, 4.318], [-3.846, 4.442, 4.318], [-5.77, 1.11, 4.318], [0.0, 2.221, 5.104], [-9.616, -1.11, 5.104], [-11.539, 2.221, 5.104], [-5.77, -1.11, 5.104], [-7.693, 2.221, 5.104], [-1.923, 5.552, 5.104], [-3.846, 2.221, 5.104], [-3.855, 2.204, 7.443], [-7.686, 2.215, 7.445], [-5.791, -1.171, 7.441], [-11.503, 2.244, 7.47], [-0.044, 2.226, 7.471], [-1.896, 5.554, 7.502], [-9.658, -1.108, 7.487], [-3.877, -0.028, 8.187], [-7.702, -0.005, 8.222], [-11.603, 0.027, 8.246], [-9.564, 3.346, 8.287], [-5.764, 3.266, 8.277], [-1.972, 3.336, 8.292], [-13.406, 3.349, 8.293], [-9.257, -0.35, 10.575], [-4.478, 0.032, 10.44], [-6.866, 0.175, 10.437], [-11.884, 0.08, 10.576], [-9.267, 3.77, 10.615], [-12.973, 3.336, 10.63], [-2.176, 3.519, 10.653], [-5.696, 2.901, 10.637], [-10.843, 2.008, 11.557], [-7.775, 2.017, 11.634], [-0.614, 1.877, 11.718], [-0.243, 4.67, 11.651], [-11.272, -1.916, 11.649], [-3.725, 1.894, 11.715], [-7.133, 4.734, 11.663], [-4.122, 4.683, 11.694], [-2.239, -0.139, 12.955], [-9.158, -0.025, 13.23], [-5.709, -0.089, 13.296], [-9.202, 3.313, 13.531], [-2.239, 3.287, 13.547], [-12.442, 3.207, 13.571], [-5.723, 3.184, 13.507], [-12.427, -0.114, 13.588], [-3.95, 1.444, 14.838], [-7.448, 1.503, 14.913], [-7.489, -1.653, 14.91], [-3.938, 4.998, 14.908], [-0.726, 5.034, 15.016], [-10.688, -1.636, 15.057], [-0.709, 1.47, 15.09], [-10.717, 1.495, 15.133], [-5.716, 3.254, 16.49], [-9.049, 3.262, 16.611], [-12.391, 3.245, 16.64], [-2.403, -0.083, 16.584], [-5.7, -0.081, 16.501], [-9.019, -0.085, 16.622], [-12.506, -0.074, 16.639], [-2.374, 3.235, 16.58], [-7.316, -1.75, 18.142], [-10.751, -1.696, 18.18], [-0.661, 1.547, 18.179], [-4.104, 1.625, 18.118], [-7.35, 1.597, 18.13], [-10.691, 1.546, 18.208], [-0.701, 4.946, 18.161], [-4.097, 4.869, 18.125], [-5.732, 3.23, 19.745], [-9.053, 3.281, 19.742], [-12.414, 3.224, 19.736], [-2.424, -0.079, 19.699], [-5.727, -0.065, 19.728], [-9.029, -0.094, 19.778], [-12.438, -0.057, 19.745], [-2.338, 3.238, 19.706]]}, "structure_relaxed_in_r2scan": {"lattice_angstrom": [[0.0, 6.662, 0.0], [-13.463, -3.331, 0.0], [4.39, 1.049, 39.515]], "species": ["Pd", "Pd", "Pd", "Pd", "Pd", "Pd", "Pd", "Pd", "In", "In", "In", "In", "In", "In", "In", "In", "Pd", "Pd", "Pd", "Pd", "Pd", "Pd", "Pd", "Pd", "Pd", "Pd", "Si", "Si", "Si", "Si", "Si", "Si", "Si", "Si", "Si", "Si", "Si", "Si", "Si", "Si", "Si", "Si", "Si", "Si", "Si", "Si", "Si", "Si", "Si", "Si", "Si", "Si", "Si", "Si", "Si", "Si", "Si", "Si", "Si", "Si", "Si", "Si", "Si", "Si", "Si", "Si", "Si", "Si", "Si", "Si", "Si", "Si", "Si", "Si", "Si", "Si", "Si", "Si", "Si", "Si", "Si", "Si", "Si", "Si", "Si", "Si", "Si", "Si", "Si", "Si", "Si", "Si", "Si", "Si", "Si", "Si", "Si", "Si", "Si", "Si", "Si", "Si", "Si", "Si", "Si", "Si", "Si", "Si", "Si", "Si", "Si", "Si", "Si", "Si", "Si", "Si", "Si", "Si", "Si", "Si", "Si", "Si", "Si", "Si", "Si", "Si", "Si", "Si", "Si", "Si", "Si", "Pd", "Si", "Si", "Si", "Si", "Si", "Si", "Si", "Pd", "Pd", "Pd", "Pd", "Pd", "Pd", "Pd", "Pd", "In", "In", "In", "In", "In", "In", "In", "In", "Pd", "Pd", "Pd", "Pd", "Pd", "Pd", "Pd", "Pd", "In", "In", "In", "In", "In", "In", "In", "In", "Pd", "Pd", "Pd", "Pd", "Pd", "Pd", "Pd", "Pd", "In", "In", "In", "In", "In", "In", "In", "In"], "cartesian_positions_angstrom": [[-5.157, 3.929, -18.326], [-8.406, 0.613, -18.249], [-5.012, 0.518, -18.327], [-8.447, 3.837, -18.272], [-11.752, -2.81, -18.202], [-1.738, 0.514, -18.261], [-11.789, 0.624, -18.214], [-1.596, 3.983, -18.211], [-3.4, 2.137, -16.775], [-10.056, -1.212, -16.74], [-13.456, -0.991, -16.697], [-6.64, -0.992, -16.681], [-6.816, 2.322, -16.666], [-3.377, 5.5, -16.649], [-10.1, 2.185, -16.596], [-13.467, 2.314, -16.509], [-4.938, 3.661, -15.099], [-8.507, 0.322, -15.07], [-11.409, 0.311, -14.864], [-2.024, 3.652, -14.901], [-1.392, 0.947, -14.743], [-12.049, -2.4, -14.78], [-7.727, 4.299, -14.595], [-5.727, 0.99, -14.573], [-9.925, 2.718, -14.007], [-3.537, -0.62, -14.058], [-9.876, -1.441, -13.82], [-3.558, 1.895, -13.849], [-13.45, -0.526, -13.801], [-7.625, 2.113, -13.694], [-5.846, -1.213, -13.721], [-1.206, 5.472, -13.584], [-12.259, 2.136, -13.583], [-9.664, -1.101, -11.467], [-3.777, 2.232, -11.484], [-13.452, -1.021, -11.446], [-5.799, -1.128, -11.37], [-7.64, 2.201, -11.352], [-1.886, 5.575, -11.323], [-11.556, 2.24, -11.326], [-3.851, 0.02, -10.648], [-9.592, 3.348, -10.639], [-5.706, 3.306, -10.626], [-7.732, -0.029, -10.62], [-11.54, 0.014, -10.581], [-1.904, 3.345, -10.587], [-13.452, -3.244, -10.571], [-3.847, 0.002, -8.27], [-9.607, 3.331, -8.264], [-5.743, 3.32, -8.259], [-7.706, -0.014, -8.256], [-11.536, 0.005, -8.23], [-1.918, 3.335, -8.234], [-13.457, -3.289, -8.222], [-5.772, 1.098, -7.472], [-7.679, 4.426, -7.47], [-13.459, 1.128, -7.466], [-3.839, 4.446, -7.462], [-9.613, 1.112, -7.461], [-11.52, -2.215, -7.451], [-1.934, 1.116, -7.453], [-7.693, 4.442, -5.104], [-3.846, 4.442, -5.104], [-5.77, 1.11, -5.104], [0.0, 4.442, -5.104], [-1.923, 1.11, -5.104], [-9.616, 1.11, -5.104], [-11.539, -2.221, -5.104], [-5.77, -1.11, -4.318], [-1.923, 5.552, -4.318], [-3.846, 2.221, -4.318], [-11.539, 2.221, -4.318], [0.0, 2.221, -4.318], [-7.693, 2.221, -4.318], [-9.616, -1.11, -4.318], [-5.77, -1.11, -1.963], [-1.923, 5.552, -1.963], [-3.846, 2.221, -1.963], [-11.539, 2.221, -1.963], [0.0, 2.221, -1.963], [-7.693, 2.221, -1.963], [-9.616, -1.11, -1.963], [-3.846, 0.0, -1.178], [0.0, 6.662, -1.178], [-1.923, 3.331, -1.178], [-9.616, 3.331, -1.178], [-11.539, 0.0, -1.178], [-5.77, 3.331, -1.178], [-7.693, 0.0, -1.178], [-3.846, 0.0, 1.178], [0.0, 6.662, 1.178], [-1.923, 3.331, 1.178], [-9.616, 3.331, 1.178], [-11.539, 0.0, 1.178], [-5.77, 3.331, 1.178], [-7.693, 0.0, 1.178], [-1.923, 1.11, 1.963], [-11.539, -2.221, 1.963], [0.0, 4.442, 1.963], [-7.693, 4.442, 1.963], [-9.616, 1.11, 1.963], [-3.846, 4.442, 1.963], [-5.77, 1.11, 1.963], [-1.923, 1.11, 4.318], [-11.539, -2.221, 4.318], [0.0, 4.442, 4.318], [-7.693, 4.442, 4.318], [-9.616, 1.11, 4.318], [-3.846, 4.442, 4.318], [-5.77, 1.11, 4.318], [0.0, 2.221, 5.104], [-9.616, -1.11, 5.104], [-11.539, 2.221, 5.104], [-5.77, -1.11, 5.104], [-7.693, 2.221, 5.104], [-1.923, 5.552, 5.104], [-3.846, 2.221, 5.104], [-3.85, 2.193, 7.444], [-7.678, 2.206, 7.446], [-5.779, -1.184, 7.436], [-11.504, 2.246, 7.482], [-0.05, 2.217, 7.474], [-1.902, 5.525, 7.494], [-9.639, -1.129, 7.474], [-3.865, -0.042, 8.171], [-7.687, -0.019, 8.193], [-11.59, 0.006, 8.191], [-9.557, 3.326, 8.308], [-5.757, 3.25, 8.282], [-1.967, 3.309, 8.31], [-13.435, 3.332, 8.284], [-9.21, -0.432, 10.772], [-4.47, 0.02, 10.418], [-6.872, 0.162, 10.408], [-11.603, 0.111, 10.523], [-9.268, 3.728, 10.641], [-13.173, 3.358, 10.645], [-2.159, 3.449, 10.675], [-5.689, 2.834, 10.63], [-10.723, 1.951, 11.759], [-7.737, 1.975, 11.708], [-0.744, 1.761, 11.961], [-0.103, 4.513, 11.427], [-11.367, -2.007, 11.522], [-3.731, 1.858, 11.74], [-7.07, 4.686, 11.607], [-4.154, 4.644, 11.646], [-2.325, -0.225, 12.966], [-9.117, 0.043, 13.367], [-5.737, -0.041, 13.269], [-9.163, 3.431, 13.541], [-2.291, 3.332, 13.571], [-12.545, 3.212, 13.525], [-5.719, 3.199, 13.508], [-12.379, -0.089, 13.505], [-4.008, 1.491, 14.873], [-7.443, 1.593, 14.995], [-7.37, -1.638, 14.961], [-4.001, 5.045, 14.903], [-0.706, 4.986, 15.073], [-10.754, -1.634, 15.076], [-0.638, 1.614, 15.144], [-10.765, 1.585, 15.081], [-5.702, 3.289, 16.513], [-9.067, 3.313, 16.603], [-12.398, 3.264, 16.622], [-2.407, -0.031, 16.529], [-5.698, -0.037, 16.537], [-9.036, -0.067, 16.595], [-12.476, -0.011, 16.643], [-2.394, 3.269, 16.589], [-7.345, -1.706, 18.136], [-10.782, -1.668, 18.154], [-0.645, 1.553, 18.156], [-4.085, 1.655, 18.116], [-7.406, 1.619, 18.124], [-10.663, 1.577, 18.178], [-0.747, 5.008, 18.135], [-4.066, 4.907, 18.138], [-5.738, 3.267, 19.699], [-9.048, 3.319, 19.72], [-12.41, 3.227, 19.698], [-2.429, -0.034, 19.678], [-5.718, -0.034, 19.693], [-9.048, -0.076, 19.756], [-12.444, -0.005, 19.708], [-2.349, 3.253, 19.673]]}}, {"contact_face": "(100)", "contact_strains_percent": [5.8, -2.7], "area_angstrom2": 76.9, "formula": "In28Pd38Si96", "electron_barrier_eV": 0.67, "hole_barrier_eV": 0.44, "interface_energy_J_per_m2": 0.29, "rough_electron_barriers_at_the_semiconductors_upper_and_lower_faces_from_the_field_in_its_middle_eV": [0.75, 0.6], "k_mesh": [4, 4, 1], "largest_force_eV_per_angstrom": 0.072, "relaxation_settled": true, "thickest_mixed_layer_angstrom": 0.6, "contact_atoms": 66, "contact_atoms_over_3.6_angstrom_from_the_semiconductors": 37, "structure_from_the_learned_potential": {"lattice_angstrom": [[-7.693, 0.0, 0.0], [1.923, -9.993, 0.0], [-2.342, 2.197, 39.905]], "species": ["Pd", "Pd", "Pd", "Pd", "Pd", "Pd", "Pd", "In", "In", "In", "In", "In", "In", "In", "Pd", "Pd", "Pd", "Pd", "Pd", "Pd", "Pd", "Pd", "Si", "Si", "Si", "Si", "Si", "Si", "Pd", "Si", "Si", "Si", "Si", "Si", "Si", "Si", "Si", "Si", "Si", "Si", "Si", "Si", "Si", "Si", "Si", "Si", "Si", "Si", "Si", "Si", "Si", "Si", "Si", "Si", "Si", "Si", "Si", "Si", "Si", "Si", "Si", "Si", "Si", "Si", "Si", "Si", "Si", "Si", "Si", "Si", "Si", "Si", "Si", "Si", "Si", "Si", "Si", "Si", "Si", "Si", "Si", "Si", "Si", "Si", "Si", "Si", "Si", "Si", "Si", "Si", "Si", "Si", "Si", "Si", "Si", "Si", "Si", "Si", "Si", "Si", "Si", "Si", "Si", "Si", "Si", "Si", "Si", "Si", "Si", "Si", "Si", "Si", "Si", "Si", "Si", "Si", "Si", "Si", "Si", "Pd", "Pd", "Pd", "Pd", "Pd", "Pd", "Pd", "Pd", "In", "In", "In", "In", "In", "In", "In", "Pd", "Pd", "Pd", "Pd", "Pd", "Pd", "Pd", "In", "In", "In", "In", "In", "In", "In", "Pd", "Pd", "Pd", "Pd", "Pd", "Pd", "Pd", "In", "In", "In", "In", "In", "In", "In"], "cartesian_positions_angstrom": [[-7.381, -2.172, -18.426], [-0.87, -6.507, -18.434], [0.831, -9.395, -18.415], [-4.196, -0.812, -18.243], [-4.975, -5.16, -17.893], [-3.732, -7.902, -18.102], [-2.332, -3.774, -18.02], [-1.351, -8.583, -16.828], [0.212, -4.441, -16.847], [-6.145, -7.312, -16.692], [-1.814, -1.473, -16.646], [-6.538, -0.267, -16.691], [-4.666, -2.885, -16.478], [-2.867, -5.939, -16.264], [-4.013, -0.354, -14.972], [-1.683, -3.883, -14.946], [-4.094, -8.266, -14.943], [-5.388, -5.194, -14.792], [-0.26, -6.358, -14.661], [0.532, -9.045, -14.692], [-0.226, -1.614, -14.414], [-5.396, -2.514, -13.843], [-1.663, -8.209, -13.877], [0.376, -4.032, -13.74], [-2.544, -1.752, -13.728], [-5.848, -7.277, -13.666], [-6.138, -0.254, -13.685], [-3.616, -4.003, -13.594], [-3.025, -6.278, -13.319], [-1.873, -7.803, -11.489], [-2.015, -1.206, -11.451], [-5.797, -1.048, -11.452], [0.062, -4.416, -11.411], [-5.812, -7.745, -11.37], [-3.739, -4.475, -11.302], [-0.09, -0.022, -10.684], [-3.821, -6.731, -10.63], [-5.718, -3.313, -10.634], [-3.865, -0.005, -10.615], [-0.019, -6.635, -10.604], [-1.845, -3.35, -10.526], [-0.033, -0.004, -8.295], [-3.829, -6.678, -8.252], [-3.854, 0.007, -8.254], [-5.743, -3.313, -8.26], [-0.0, -6.652, -8.249], [-1.892, -3.333, -8.194], [-5.756, -5.546, -7.478], [-3.869, -8.897, -7.472], [-0.008, -8.876, -7.465], [-3.828, -2.212, -7.456], [0.026, -2.21, -7.455], [-1.918, -5.56, -7.447], [0.0, -2.221, -5.104], [0.0, -8.883, -5.104], [-3.846, -2.221, -5.104], [-3.846, -8.883, -5.104], [-5.77, -5.552, -5.104], [-1.923, -5.552, -5.104], [-5.77, -1.11, -4.318], [-5.77, -7.773, -4.318], [-1.923, -1.11, -4.318], [-1.923, -7.773, -4.318], [-3.846, -4.442, -4.318], [0.0, -4.442, -4.318], [-5.77, -1.11, -1.963], [-5.77, -7.773, -1.963], [-1.923, -1.11, -1.963], [-1.923, -7.773, -1.963], [-3.846, -4.442, -1.963], [0.0, -4.442, -1.963], [-3.846, 0.0, -1.178], [-3.846, -6.662, -1.178], [0.0, 0.0, -1.178], [0.0, -6.662, -1.178], [-1.923, -3.331, -1.178], [-5.77, -3.331, -1.178], [-3.846, 0.0, 1.178], [-3.846, -6.662, 1.178], [0.0, 0.0, 1.178], [0.0, -6.662, 1.178], [-1.923, -3.331, 1.178], [-5.77, -3.331, 1.178], [0.0, -8.883, 1.963], [-1.923, -5.552, 1.963], [-3.846, -8.883, 1.963], [-5.77, -5.552, 1.963], [0.0, -2.221, 1.963], [-3.846, -2.221, 1.963], [0.0, -8.883, 4.318], [-1.923, -5.552, 4.318], [-3.846, -8.883, 4.318], [-5.77, -5.552, 4.318], [0.0, -2.221, 4.318], [-3.846, -2.221, 4.318], [-5.77, -7.773, 5.104], [0.0, -4.442, 5.104], [-1.923, -7.773, 5.104], [-3.846, -4.442, 5.104], [-5.77, -1.11, 5.104], [-1.923, -1.11, 5.104], [0.041, -4.42, 7.426], [-3.844, -4.46, 7.441], [-1.974, -7.742, 7.461], [-5.76, -1.114, 7.482], [-5.799, -7.82, 7.496], [-1.957, -1.097, 7.495], [-0.031, -6.642, 8.196], [-1.912, -3.361, 8.205], [-5.721, -3.34, 8.274], [-3.914, -6.652, 8.278], [-7.696, -0.07, 8.32], [-1.96, -9.935, 8.314], [-0.35, -6.131, 10.459], [-1.585, -3.965, 10.455], [-5.49, -3.454, 10.639], [-4.177, -6.543, 10.638], [-0.09, -0.481, 10.676], [-1.96, -9.558, 10.679], [-2.306, -1.55, 10.85], [0.268, -8.578, 10.951], [0.126, -2.761, 11.701], [-2.102, -7.243, 11.705], [-4.497, -8.738, 11.691], [-6.133, -5.554, 11.764], [-3.523, -4.436, 11.764], [-5.101, -1.335, 11.807], [-2.775, -2.083, 13.394], [-0.953, -5.02, 13.358], [0.888, -7.91, 13.441], [-7.229, -0.687, 13.605], [-2.359, -9.282, 13.617], [-5.713, -3.522, 13.709], [-3.892, -6.482, 13.676], [-0.649, -2.781, 14.925], [-3.319, -4.216, 15.145], [-1.277, -7.217, 15.001], [-6.136, -5.827, 15.172], [-1.931, -0.004, 15.095], [-4.837, -1.388, 15.28], [-4.652, -8.587, 15.317], [-7.329, -0.814, 16.716], [-2.243, -9.208, 16.841], [0.753, -7.888, 16.813], [-5.524, -3.622, 16.822], [-2.615, -2.119, 16.819], [-3.869, -6.44, 16.843], [-0.85, -5.0, 16.619], [-5.159, -1.381, 18.331], [-1.752, -0.009, 18.442], [-4.664, -8.703, 18.421], [-2.914, -4.398, 18.394], [-0.196, -2.91, 18.338], [-1.485, -7.073, 18.451], [-6.382, -5.669, 18.38], [-7.291, -0.851, 20.154], [-2.368, -9.352, 19.984], [0.82, -7.815, 20.028], [-5.492, -3.583, 20.021], [-2.65, -2.134, 19.901], [-3.928, -6.482, 19.93], [-0.765, -4.896, 20.127]]}, "structure_relaxed_in_r2scan": {"lattice_angstrom": [[-7.693, 0.0, 0.0], [1.923, -9.993, 0.0], [-2.381, 2.209, 39.914]], "species": ["Pd", "Pd", "Pd", "Pd", "Pd", "Pd", "Pd", "In", "In", "In", "In", "In", "In", "In", "Pd", "Pd", "Pd", "Pd", "Pd", "Pd", "Pd", "Pd", "Si", "Si", "Si", "Si", "Si", "Si", "Pd", "Si", "Si", "Si", "Si", "Si", "Si", "Si", "Si", "Si", "Si", "Si", "Si", "Si", "Si", "Si", "Si", "Si", "Si", "Si", "Si", "Si", "Si", "Si", "Si", "Si", "Si", "Si", "Si", "Si", "Si", "Si", "Si", "Si", "Si", "Si", "Si", "Si", "Si", "Si", "Si", "Si", "Si", "Si", "Si", "Si", "Si", "Si", "Si", "Si", "Si", "Si", "Si", "Si", "Si", "Si", "Si", "Si", "Si", "Si", "Si", "Si", "Si", "Si", "Si", "Si", "Si", "Si", "Si", "Si", "Si", "Si", "Si", "Si", "Si", "Si", "Si", "Si", "Si", "Si", "Si", "Si", "Si", "Si", "Si", "Si", "Si", "Si", "Si", "Si", "Si", "Pd", "Pd", "Pd", "Pd", "Pd", "Pd", "Pd", "Pd", "In", "In", "In", "In", "In", "In", "In", "Pd", "Pd", "Pd", "Pd", "Pd", "Pd", "Pd", "In", "In", "In", "In", "In", "In", "In", "Pd", "Pd", "Pd", "Pd", "Pd", "Pd", "Pd", "In", "In", "In", "In", "In", "In", "In"], "cartesian_positions_angstrom": [[-7.39, -2.178, -18.419], [-0.807, -6.516, -18.405], [0.863, -9.385, -18.389], [-4.226, -0.82, -18.238], [-4.982, -5.184, -17.935], [-3.757, -7.954, -18.103], [-2.303, -3.786, -18.063], [-1.359, -8.595, -16.841], [0.236, -4.439, -16.841], [-6.133, -7.311, -16.688], [-1.818, -1.464, -16.645], [-6.524, -0.324, -16.647], [-4.586, -2.928, -16.494], [-2.855, -5.943, -16.298], [-3.989, -0.333, -14.952], [-1.705, -3.865, -14.986], [-4.078, -8.229, -14.968], [-5.396, -5.188, -14.803], [-0.286, -6.352, -14.671], [0.512, -9.043, -14.723], [-0.242, -1.596, -14.394], [-5.395, -2.493, -13.883], [-1.665, -8.194, -13.879], [0.376, -4.037, -13.757], [-2.578, -1.791, -13.707], [-5.877, -7.284, -13.677], [-6.132, -0.226, -13.7], [-3.637, -4.024, -13.565], [-3.012, -6.295, -13.234], [-1.869, -7.799, -11.476], [-2.017, -1.21, -11.452], [-5.821, -1.046, -11.459], [0.037, -4.411, -11.43], [-5.825, -7.751, -11.378], [-3.755, -4.483, -11.269], [-0.101, -0.02, -10.674], [-3.841, -6.74, -10.612], [-5.739, -3.313, -10.641], [-3.876, -0.011, -10.628], [-0.021, -6.623, -10.606], [-1.86, -3.35, -10.516], [-0.042, -0.001, -8.29], [-3.83, -6.682, -8.242], [-3.856, 0.009, -8.259], [-5.748, -3.309, -8.265], [-0.004, -6.646, -8.247], [-1.892, -3.33, -8.188], [-5.758, -5.542, -7.479], [-3.872, -8.9, -7.471], [-0.014, -8.87, -7.466], [-3.831, -2.21, -7.46], [0.024, -2.206, -7.454], [-1.921, -5.556, -7.446], [0.0, -2.221, -5.104], [0.0, -8.883, -5.104], [-3.846, -2.221, -5.104], [-3.846, -8.883, -5.104], [-5.77, -5.552, -5.104], [-1.923, -5.552, -5.104], [-5.77, -1.11, -4.318], [-5.77, -7.773, -4.318], [-1.923, -1.11, -4.318], [-1.923, -7.773, -4.318], [-3.846, -4.442, -4.318], [0.0, -4.442, -4.318], [-5.77, -1.11, -1.963], [-5.77, -7.773, -1.963], [-1.923, -1.11, -1.963], [-1.923, -7.773, -1.963], [-3.846, -4.442, -1.963], [0.0, -4.442, -1.963], [-3.846, 0.0, -1.178], [-3.846, -6.662, -1.178], [0.0, 0.0, -1.178], [0.0, -6.662, -1.178], [-1.923, -3.331, -1.178], [-5.77, -3.331, -1.178], [-3.846, 0.0, 1.178], [-3.846, -6.662, 1.178], [0.0, 0.0, 1.178], [0.0, -6.662, 1.178], [-1.923, -3.331, 1.178], [-5.77, -3.331, 1.178], [0.0, -8.883, 1.963], [-1.923, -5.552, 1.963], [-3.846, -8.883, 1.963], [-5.77, -5.552, 1.963], [0.0, -2.221, 1.963], [-3.846, -2.221, 1.963], [0.0, -8.883, 4.318], [-1.923, -5.552, 4.318], [-3.846, -8.883, 4.318], [-5.77, -5.552, 4.318], [0.0, -2.221, 4.318], [-3.846, -2.221, 4.318], [-5.77, -7.773, 5.104], [0.0, -4.442, 5.104], [-1.923, -7.773, 5.104], [-3.846, -4.442, 5.104], [-5.77, -1.11, 5.104], [-1.923, -1.11, 5.104], [0.049, -4.414, 7.412], [-3.84, -4.462, 7.432], [-1.965, -7.733, 7.46], [-5.736, -1.106, 7.48], [-5.787, -7.818, 7.503], [-1.946, -1.091, 7.501], [-0.018, -6.628, 8.173], [-1.909, -3.359, 8.162], [-5.711, -3.331, 8.263], [-3.902, -6.646, 8.28], [-7.669, -0.07, 8.312], [-1.947, -9.918, 8.315], [-0.391, -6.079, 10.414], [-1.582, -3.943, 10.399], [-5.495, -3.457, 10.618], [-4.142, -6.526, 10.634], [-0.102, -0.456, 10.666], [-1.92, -9.574, 10.684], [-2.28, -1.522, 10.976], [0.295, -8.524, 10.98], [0.131, -2.76, 11.679], [-2.077, -7.237, 11.727], [-4.493, -8.724, 11.693], [-6.128, -5.574, 11.731], [-3.532, -4.401, 11.744], [-5.07, -1.373, 11.852], [-2.771, -2.115, 13.494], [-0.949, -5.021, 13.381], [0.874, -7.924, 13.492], [-7.252, -0.697, 13.598], [-2.327, -9.298, 13.611], [-5.717, -3.524, 13.687], [-3.887, -6.491, 13.664], [-0.585, -2.796, 14.996], [-3.354, -4.259, 15.183], [-1.329, -7.23, 15.037], [-6.137, -5.804, 15.131], [-1.912, -0.016, 15.192], [-4.917, -1.372, 15.26], [-4.605, -8.618, 15.295], [-7.321, -0.792, 16.754], [-2.26, -9.225, 16.849], [0.778, -7.854, 16.807], [-5.583, -3.62, 16.818], [-2.65, -2.153, 16.821], [-3.864, -6.457, 16.841], [-0.851, -5.035, 16.644], [-5.125, -1.401, 18.349], [-1.837, 0.0, 18.393], [-4.7, -8.67, 18.455], [-2.951, -4.41, 18.421], [-0.249, -2.906, 18.324], [-1.484, -7.118, 18.462], [-6.298, -5.693, 18.437], [-7.31, -0.848, 20.15], [-2.407, -9.342, 20.009], [0.794, -7.838, 20.045], [-5.492, -3.59, 20.04], [-2.638, -2.135, 19.916], [-3.926, -6.485, 19.956], [-0.762, -4.914, 20.114]]}}, {"contact_face": "(110)", "contact_strains_percent": [2.0, -2.9], "area_angstrom2": 89.7, "formula": "In36Pd36Si112", "electron_barrier_eV": 0.81, "hole_barrier_eV": 0.31, "interface_energy_J_per_m2": 0.63, "k_mesh": [4, 2, 1], "largest_force_eV_per_angstrom": 0.062, "relaxation_settled": true, "thickest_mixed_layer_angstrom": 0.0, "contact_atoms": 72, "contact_atoms_over_3.6_angstrom_from_the_semiconductors": 48, "structure_from_the_learned_potential": {"lattice_angstrom": [[0.0, 6.662, 0.0], [-13.463, -3.331, 0.0], [2.249, 1.807, 39.221]], "species": ["In", "In", "In", "In", "In", "In", "Pd", "Pd", "Pd", "Pd", "Pd", "Pd", "Pd", "Pd", "Pd", "Pd", "Pd", "In", "In", "In", "In", "In", "In", "Pd", "Si", "Si", "Si", "Si", "Si", "Si", "Si", "Si", "Si", "Si", "Si", "Si", "Si", "Si", "Si", "Si", "Si", "Si", "Si", "Si", "Si", "Si", "Si", "Si", "Si", "Si", "Si", "Si", "Si", "Si", "Si", "Si", "Si", "Si", "Si", "Si", "Si", "Si", "Si", "Si", "Si", "Si", "Si", "Si", "Si", "Si", "Si", "Si", "Si", "Si", "Si", "Si", "Si", "Si", "Si", "Si", "Si", "Si", "Si", "Si", "Si", "Si", "Si", "Si", "Si", "Si", "Si", "Si", "Si", "Si", "Si", "Si", "Si", "Si", "Si", "Si", "Si", "Si", "Si", "Si", "Si", "Si", "Si", "Si", "Si", "Si", "Si", "Si", "Si", "Si", "Si", "Si", "Si", "Si", "Si", "Si", "Si", "Si", "Si", "Si", "Si", "Si", "Si", "Si", "Si", "Si", "Si", "Si", "Si", "Si", "Si", "Si", "Pd", "In", "In", "In", "In", "In", "In", "Pd", "Pd", "Pd", "Pd", "Pd", "Pd", "Pd", "Pd", "Pd", "Pd", "Pd", "In", "In", "In", "In", "In", "In", "Pd", "Pd", "Pd", "Pd", "Pd", "Pd", "In", "In", "In", "In", "In", "In", "Pd", "Pd", "Pd", "Pd", "Pd", "Pd", "In", "In", "In", "In", "In", "In"], "cartesian_positions_angstrom": [[-10.248, 0.784, -16.171], [-1.274, 0.785, -16.161], [-1.275, 4.102, -16.15], [-10.248, 4.104, -16.158], [-5.764, 4.032, -16.102], [-5.764, 0.834, -16.092], [-12.554, 2.456, -16.131], [-3.582, -0.873, -16.12], [-7.938, -0.874, -16.14], [-12.43, -0.881, -16.132], [-3.456, 2.444, -16.132], [-8.067, 2.446, -16.153], [-1.385, 5.799, -13.875], [-10.134, -0.857, -13.881], [-5.76, -0.976, -13.855], [-10.363, 2.348, -13.825], [-1.155, 2.352, -13.814], [-12.553, 0.772, -13.793], [-12.426, -2.558, -13.789], [-3.473, 4.093, -13.787], [-8.049, 4.096, -13.796], [-3.593, 0.824, -13.778], [-7.924, 0.827, -13.791], [-5.763, 2.705, -13.078], [-1.868, 5.581, -11.508], [-9.649, -1.079, -11.513], [-11.437, 2.231, -11.505], [-0.076, 2.23, -11.5], [-5.76, -1.08, -11.462], [-3.886, 2.216, -11.352], [-7.631, 2.218, -11.358], [-11.572, 0.002, -10.653], [-13.405, 3.33, -10.651], [-9.572, 3.37, -10.64], [-1.944, 3.367, -10.64], [-7.706, -0.026, -10.593], [-3.812, -0.029, -10.59], [-5.759, 3.392, -10.543], [-11.551, 0.003, -8.276], [-13.438, 3.334, -8.275], [-9.605, 3.334, -8.265], [-1.922, 3.335, -8.264], [-7.699, -0.003, -8.238], [-3.828, -0.003, -8.237], [-5.764, 3.331, -8.194], [-11.528, -2.215, -7.47], [-1.902, 1.113, -7.47], [-9.625, 1.113, -7.471], [-13.462, 1.115, -7.469], [-5.764, 1.098, -7.459], [-3.833, 4.44, -7.449], [-7.695, 4.44, -7.45], [-7.693, 4.442, -5.104], [-3.846, 4.442, -5.104], [-5.77, 1.11, -5.104], [0.0, 4.442, -5.104], [-1.923, 1.11, -5.104], [-9.616, 1.11, -5.104], [-11.539, -2.221, -5.104], [-5.77, -1.11, -4.318], [-1.923, 5.552, -4.318], [-3.846, 2.221, -4.318], [-11.539, 2.221, -4.318], [0.0, 2.221, -4.318], [-7.693, 2.221, -4.318], [-9.616, -1.11, -4.318], [-5.77, -1.11, -1.963], [-1.923, 5.552, -1.963], [-3.846, 2.221, -1.963], [-11.539, 2.221, -1.963], [0.0, 2.221, -1.963], [-7.693, 2.221, -1.963], [-9.616, -1.11, -1.963], [-3.846, 0.0, -1.178], [0.0, 6.662, -1.178], [-1.923, 3.331, -1.178], [-9.616, 3.331, -1.178], [-11.539, 0.0, -1.178], [-5.77, 3.331, -1.178], [-7.693, 0.0, -1.178], [-3.846, 0.0, 1.178], [0.0, 6.662, 1.178], [-1.923, 3.331, 1.178], [-9.616, 3.331, 1.178], [-11.539, 0.0, 1.178], [-5.77, 3.331, 1.178], [-7.693, 0.0, 1.178], [-1.923, 1.11, 1.963], [-11.539, -2.221, 1.963], [0.0, 4.442, 1.963], [-7.693, 4.442, 1.963], [-9.616, 1.11, 1.963], [-3.846, 4.442, 1.963], [-5.77, 1.11, 1.963], [-1.923, 1.11, 4.318], [-11.539, -2.221, 4.318], [0.0, 4.442, 4.318], [-7.693, 4.442, 4.318], [-9.616, 1.11, 4.318], [-3.846, 4.442, 4.318], [-5.77, 1.11, 4.318], [0.0, 2.221, 5.104], [-9.616, -1.11, 5.104], [-11.539, 2.221, 5.104], [-5.77, -1.11, 5.104], [-7.693, 2.221, 5.104], [-1.923, 5.552, 5.104], [-3.846, 2.221, 5.104], [-3.844, 2.218, 7.45], [-7.706, 2.219, 7.449], [-5.776, -1.104, 7.46], [-1.914, 5.547, 7.471], [-9.637, -1.115, 7.469], [-0.014, 2.211, 7.469], [-11.539, 2.211, 7.468], [-5.775, 3.327, 8.195], [-7.711, 0.0, 8.236], [-3.842, -0.0, 8.238], [-9.616, 3.325, 8.26], [-1.937, 3.325, 8.263], [-13.449, 3.325, 8.276], [-11.566, -0.007, 8.275], [-5.78, 3.271, 10.544], [-7.729, 0.024, 10.59], [-3.832, 0.024, 10.592], [-9.592, 3.296, 10.633], [-1.971, 3.295, 10.637], [-13.425, 3.33, 10.653], [-11.599, -0.0, 10.652], [-3.913, 4.444, 11.361], [-7.65, 4.442, 11.357], [-5.781, 1.078, 11.455], [-0.108, 4.431, 11.501], [-11.455, -2.23, 11.5], [-1.887, 1.082, 11.507], [-9.676, 1.083, 11.503], [-5.779, 4.019, 13.106], [-8.074, 2.603, 13.768], [-3.616, -0.783, 13.78], [-3.498, 2.604, 13.791], [-7.956, -0.784, 13.769], [-12.585, -0.732, 13.784], [-12.453, 2.598, 13.784], [-10.395, -2.31, 13.809], [-1.184, 4.352, 13.811], [-5.786, 1.005, 13.843], [-1.41, 0.893, 13.871], [-10.165, 0.89, 13.867], [-8.089, 4.249, 16.113], [-3.474, 4.262, 16.144], [-12.449, 0.908, 16.123], [-3.603, 0.9, 16.132], [-12.575, -2.41, 16.126], [-7.96, 0.91, 16.111], [-5.783, -0.802, 16.08], [-5.779, 2.664, 16.088], [-10.272, 2.595, 16.139], [-1.299, 2.595, 16.148], [-1.29, 5.913, 16.162], [-10.267, -0.75, 16.157], [-10.266, 0.93, 18.472], [-1.289, 4.243, 18.486], [-5.765, 4.262, 18.44], [-10.252, -2.421, 18.483], [-1.285, 0.926, 18.48], [-5.775, 0.91, 18.408], [-8.017, -0.744, 18.427], [-12.502, -0.749, 18.444], [-3.538, 2.575, 18.448], [-8.007, 2.581, 18.422], [-12.51, 2.586, 18.439], [-3.528, -0.738, 18.464], [-12.502, 0.93, 20.731], [-3.526, 4.241, 20.766], [-8.003, 4.26, 20.724], [-12.487, -2.418, 20.738], [-3.519, 0.934, 20.798], [-8.006, 0.916, 20.725], [-10.254, -0.74, 20.77], [-1.277, 2.582, 20.782], [-5.766, 2.58, 20.748], [-10.246, 2.586, 20.775], [-1.287, 5.925, 20.787], [-5.757, -0.734, 20.76]]}, "structure_relaxed_in_r2scan": {"lattice_angstrom": [[0.0, 6.662, 0.0], [-13.463, -3.331, 0.0], [2.25, 1.849, 39.193]], "species": ["In", "In", "In", "In", "In", "In", "Pd", "Pd", "Pd", "Pd", "Pd", "Pd", "Pd", "Pd", "Pd", "Pd", "Pd", "In", "In", "In", "In", "In", "In", "Pd", "Si", "Si", "Si", "Si", "Si", "Si", "Si", "Si", "Si", "Si", "Si", "Si", "Si", "Si", "Si", "Si", "Si", "Si", "Si", "Si", "Si", "Si", "Si", "Si", "Si", "Si", "Si", "Si", "Si", "Si", "Si", "Si", "Si", "Si", "Si", "Si", "Si", "Si", "Si", "Si", "Si", "Si", "Si", "Si", "Si", "Si", "Si", "Si", "Si", "Si", "Si", "Si", "Si", "Si", "Si", "Si", "Si", "Si", "Si", "Si", "Si", "Si", "Si", "Si", "Si", "Si", "Si", "Si", "Si", "Si", "Si", "Si", "Si", "Si", "Si", "Si", "Si", "Si", "Si", "Si", "Si", "Si", "Si", "Si", "Si", "Si", "Si", "Si", "Si", "Si", "Si", "Si", "Si", "Si", "Si", "Si", "Si", "Si", "Si", "Si", "Si", "Si", "Si", "Si", "Si", "Si", "Si", "Si", "Si", "Si", "Si", "Si", "Pd", "In", "In", "In", "In", "In", "In", "Pd", "Pd", "Pd", "Pd", "Pd", "Pd", "Pd", "Pd", "Pd", "Pd", "Pd", "In", "In", "In", "In", "In", "In", "Pd", "Pd", "Pd", "Pd", "Pd", "Pd", "In", "In", "In", "In", "In", "In", "Pd", "Pd", "Pd", "Pd", "Pd", "Pd", "In", "In", "In", "In", "In", "In"], "cartesian_positions_angstrom": [[-10.25, 0.799, -16.121], [-1.28, 0.793, -16.125], [-1.278, 4.063, -16.127], [-10.253, 4.066, -16.117], [-5.766, 3.995, -16.071], [-5.758, 0.841, -16.054], [-12.597, 2.431, -16.148], [-3.573, -0.893, -16.129], [-7.94, -0.88, -16.146], [-12.398, -0.876, -16.134], [-3.466, 2.442, -16.191], [-8.068, 2.432, -16.219], [-1.436, 5.78, -13.874], [-10.09, -0.881, -13.874], [-5.767, -0.979, -13.868], [-10.395, 2.34, -13.762], [-1.124, 2.335, -13.773], [-12.56, 0.763, -13.799], [-12.429, -2.574, -13.812], [-3.491, 4.071, -13.81], [-8.034, 4.069, -13.829], [-3.607, 0.831, -13.784], [-7.92, 0.836, -13.792], [-5.766, 2.698, -13.077], [-1.882, 5.598, -11.496], [-9.648, -1.055, -11.498], [-11.467, 2.247, -11.478], [-0.066, 2.25, -11.48], [-5.764, -1.059, -11.46], [-3.894, 2.233, -11.335], [-7.63, 2.235, -11.34], [-11.576, 0.017, -10.638], [-13.42, 3.348, -10.642], [-9.582, 3.383, -10.646], [-1.946, 3.38, -10.635], [-7.71, -0.011, -10.589], [-3.818, -0.015, -10.586], [-5.764, 3.413, -10.534], [-11.554, 0.005, -8.267], [-13.443, 3.338, -8.27], [-9.605, 3.335, -8.268], [-1.929, 3.334, -8.262], [-7.701, -0.001, -8.234], [-3.832, -0.001, -8.232], [-5.765, 3.33, -8.187], [-11.528, -2.218, -7.471], [-1.905, 1.112, -7.468], [-9.629, 1.113, -7.47], [-13.469, 1.115, -7.47], [-5.767, 1.095, -7.458], [-3.835, 4.44, -7.449], [-7.698, 4.439, -7.451], [-7.693, 4.442, -5.104], [-3.846, 4.442, -5.104], [-5.77, 1.11, -5.104], [0.0, 4.442, -5.104], [-1.923, 1.11, -5.104], [-9.616, 1.11, -5.104], [-11.539, -2.221, -5.104], [-5.77, -1.11, -4.318], [-1.923, 5.552, -4.318], [-3.846, 2.221, -4.318], [-11.539, 2.221, -4.318], [0.0, 2.221, -4.318], [-7.693, 2.221, -4.318], [-9.616, -1.11, -4.318], [-5.77, -1.11, -1.963], [-1.923, 5.552, -1.963], [-3.846, 2.221, -1.963], [-11.539, 2.221, -1.963], [0.0, 2.221, -1.963], [-7.693, 2.221, -1.963], [-9.616, -1.11, -1.963], [-3.846, 0.0, -1.178], [0.0, 6.662, -1.178], [-1.923, 3.331, -1.178], [-9.616, 3.331, -1.178], [-11.539, 0.0, -1.178], [-5.77, 3.331, -1.178], [-7.693, 0.0, -1.178], [-3.846, 0.0, 1.178], [0.0, 6.662, 1.178], [-1.923, 3.331, 1.178], [-9.616, 3.331, 1.178], [-11.539, 0.0, 1.178], [-5.77, 3.331, 1.178], [-7.693, 0.0, 1.178], [-1.923, 1.11, 1.963], [-11.539, -2.221, 1.963], [0.0, 4.442, 1.963], [-7.693, 4.442, 1.963], [-9.616, 1.11, 1.963], [-3.846, 4.442, 1.963], [-5.77, 1.11, 1.963], [-1.923, 1.11, 4.318], [-11.539, -2.221, 4.318], [0.0, 4.442, 4.318], [-7.693, 4.442, 4.318], [-9.616, 1.11, 4.318], [-3.846, 4.442, 4.318], [-5.77, 1.11, 4.318], [0.0, 2.221, 5.104], [-9.616, -1.11, 5.104], [-11.539, 2.221, 5.104], [-5.77, -1.11, 5.104], [-7.693, 2.221, 5.104], [-1.923, 5.552, 5.104], [-3.846, 2.221, 5.104], [-3.843, 2.222, 7.451], [-7.704, 2.222, 7.449], [-5.774, -1.097, 7.457], [-1.91, 5.549, 7.47], [-9.635, -1.111, 7.468], [-0.013, 2.215, 7.471], [-11.531, 2.214, 7.47], [-5.774, 3.331, 8.189], [-7.708, 0.0, 8.234], [-3.839, -0.001, 8.235], [-9.61, 3.329, 8.264], [-1.936, 3.327, 8.268], [-13.446, 3.323, 8.269], [-11.561, -0.009, 8.272], [-5.776, 3.252, 10.538], [-7.722, 0.016, 10.588], [-3.83, 0.012, 10.59], [-9.592, 3.284, 10.636], [-1.961, 3.281, 10.646], [-13.425, 3.315, 10.64], [-11.585, -0.017, 10.644], [-3.913, 4.428, 11.347], [-7.643, 4.432, 11.342], [-5.776, 1.061, 11.462], [-0.077, 4.416, 11.48], [-11.471, -2.249, 11.483], [-1.891, 1.057, 11.499], [-9.66, 1.066, 11.497], [-5.774, 4.008, 13.105], [-8.051, 2.614, 13.807], [-3.618, -0.809, 13.793], [-3.509, 2.616, 13.829], [-7.941, -0.805, 13.785], [-12.574, -0.731, 13.813], [-12.447, 2.593, 13.8], [-10.42, -2.314, 13.782], [-1.147, 4.345, 13.764], [-5.776, 0.996, 13.87], [-1.45, 0.903, 13.876], [-10.109, 0.904, 13.875], [-8.079, 4.244, 16.19], [-3.474, 4.255, 16.222], [-12.408, 0.925, 16.152], [-3.603, 0.904, 16.149], [-12.607, -2.43, 16.137], [-7.968, 0.917, 16.131], [-5.784, -0.822, 16.053], [-5.776, 2.689, 16.068], [-10.264, 2.62, 16.13], [-1.29, 2.619, 16.119], [-1.291, 5.885, 16.124], [-10.263, -0.77, 16.13], [-10.294, 0.907, 18.394], [-1.321, 4.262, 18.452], [-5.756, 4.257, 18.426], [-10.212, -2.389, 18.46], [-1.275, 0.911, 18.362], [-5.788, 0.932, 18.286], [-8.006, -0.719, 18.467], [-12.514, -0.754, 18.454], [-3.532, 2.559, 18.485], [-8.016, 2.57, 18.462], [-12.495, 2.602, 18.462], [-3.537, -0.713, 18.489], [-12.543, 0.923, 20.739], [-3.538, 4.268, 20.77], [-7.97, 4.264, 20.746], [-12.462, -2.373, 20.807], [-3.504, 0.933, 20.906], [-8.019, 0.954, 20.835], [-10.241, -0.712, 20.744], [-1.286, 2.584, 20.729], [-5.756, 2.577, 20.707], [-10.26, 2.596, 20.736], [-1.276, 5.957, 20.733], [-5.761, -0.693, 20.709]]}}], "notes_on_the_results": {"notes": ["the search could add or remove atoms at the chemical potentials given, as if from a reservoir, and the interface energy includes what that gained; had the two crystals been their only source, with pure elements left over, the same cells would give 0.84 J/m², or less if those elements reacted in turn"]}, "run_times": ["structure search with the learned potential PET-MAD, 7 runs (90 to 187 atoms): 374 to 1,079 s each on 16 vCPUs (AMD EPYC, Intel Xeon).", "r²SCAN relaxation in our DFT code, 4 runs (127 to 187 atoms): 131 to 511 s each on 16 vCPUs (AMD EPYC).", "r²SCAN single point in our DFT code (127 atoms): 535 s on 16 vCPUs (AMD EPYC).", "r²SCAN single point in our DFT code, 3 runs (162 to 187 atoms): 190 to 413 s each on 16 vCPUs (AMD EPYC)."]}